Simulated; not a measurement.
{"series": "the dangling bonds of one stack, in a stack of SiO₂ on strained Si₀.₅Ge₀.₅(001)", "what_changes": "its site", "about": "These values are gathered from the members' own records, and the series may have further members that aren't given here. A pair of members is compared in the methods that have both. The methods disagree on it if two put it in opposite orders, each by more than any stated margin, and it's otherwise too close to tell if one is within that margin. Signs are counted likewise. A percentage is null where the mean size is within the margin. Agreement between methods doesn't show that they're right.", "quantities": [{"quantity": "the formation energy of charge −1, in eV, from the site with its H, with atoms exchanged with their elements and the Fermi level at the valence edge of Si₀.₅Ge₀.₅", "methods_and_checks": ["Plane-wave PAW DFT, with waves that fade out about a cutoff of 510 eV and end at 561, the one k-point (¼, ¼, ¼) and 0.01 eV of Gaussian smearing. The meta-GGA r²SCAN and the screened hybrid HSE06 each relaxed all the atoms, at a fixed lattice. Each cell is a periodic stack of 200 to 350 atoms or so, and a charge's images are corrected for in a model of layered dielectrics. Each charge has the lowest form that a search found near that site with the charge kept at the defect. Where a level lies outside the stack's gap, one of its charges is only metastable, and may lie several eV over a form that gives its carrier to the bands. A layer's band edges are calculated apart, in the same functional on a k-mesh, and lined up by the potential at its inner atoms. They are the bulk material's, and lack a thin layer's confinement, though a monolayer's are those of the lone sheet. A crystal's have r²SCAN's shift from spin–orbit coupling, which nothing else has, and a glass's lie in the tails of its bands. Against 10 measured levels of dangling bonds at Si and SiC under SiO₂, HSE06 was 0.58 eV off on average (28% of the gap). That failed our check, as it did no better between like cases than predicting no change. On Si its +1/0 levels were on average 0.31 eV too low (28%), and its 0/−1 levels 0.13 eV too high (12%). On SiC those of a C adatom over a second-layer C, which may not be the measured centre, were 2.01 eV too high (62%). Against 46 measured levels of main-group defects in bulk crystals, placed in the middle of such stacks' channels, HSE06 gave a value for 43, and was 0.13 eV off on average (7% of the gap). That missed our marks, but beat predicting no change between like cases. Against 24 measured levels of transition metals placed likewise, HSE06 was 0.18 eV off on average (13% of the gap). That passed our check. Against 9 measured levels in insulators, which are less surely assigned, HSE06 gave a value for 7, and was 0.54 eV off on average (8% of the insulator's calculated gap), mostly too low. That missed our marks, but beat predicting no change between like cases. Against 36 measured valence offsets at insulators, HSE06 was 0.73 eV off on average (36% of their size), mostly too low. That missed our marks, but beat predicting no change between like cases. HSE06's isotropic hyperfine couplings were a median of 22% from 9 measured ones. That missed our marks, but beat predicting no change between like cases. On SiO₂ on strained Si₀.₅Ge₀.₅(001): The disorder of so small a cell leaves a built-in field of about 0.5 V/nm in the film, in HSE06, which shifts its levels with depth."], "members": [{"member": "a dangling bond on O, backed by one Si, 5.5 Å into the amorphous SiO₂ from interface 1, strained Si₀.₅Ge₀.₅(001) under SiO₂ (at H115)", "HSE06": 2.5, "HISS": 2.78, "r²SCAN": 2.14}, {"member": "a dangling bond on Si, backed by one Ge, one O and one Si, 0.7 Å into the Si₀.₅Ge₀.₅ from interface 2, strained Si₀.₅Ge₀.₅(001) under SiO₂ (at H111)", "HSE06": 1.91, "HISS": 2.34, "r²SCAN": 1.65}, {"member": "a dangling bond on Si, backed by three O, 3.2 Å into the amorphous SiO₂ from interface 2, strained Si₀.₅Ge₀.₅(001) under SiO₂ (at H113)", "HSE06": 2.93, "HISS": 3.4, "r²SCAN": 2.62}, {"member": "a dangling bond on Si, backed by two Si and one Ge (a centre of the Pb family), 0.9 Å into the Si₀.₅Ge₀.₅ from interface 1, strained Si₀.₅Ge₀.₅(001) under SiO₂ (at H106)", "HSE06": 1.46, "HISS": 1.85, "r²SCAN": 1.19}, {"member": "a dangling bond on Si, backed by two Si and one Ge (a model of the Pb1 centre), 1.0 Å into the Si₀.₅Ge₀.₅ from interface 1, strained Si₀.₅Ge₀.₅(001) under SiO₂ (at H109)", "HSE06": 1.56, "HISS": 1.95, "r²SCAN": 1.3}, {"member": "a dangling bond on Si, backed by two Si and one Ge, 0.8 Å into the Si₀.₅Ge₀.₅ from interface 2, strained Si₀.₅Ge₀.₅(001) under SiO₂ (at H110)", "HSE06": 1.52, "HISS": 1.91, "r²SCAN": 1.26}], "agreement": {"margin": 0.05, "all methods": {"on_each_member's_sign": {"agree": 6, "disagree": 0}, "on_each_pair's_order": {"agree": 14, "disagree": 0, "too_close_to_tell": 1}}, "HISS against HSE06": {"on_each_member's_sign": {"agree": 6, "disagree": 0}, "on_each_pair's_order": {"agree": 14, "disagree": 0, "too_close_to_tell": 1}, "mean_difference": 0.392, "mean_absolute_difference_as_percent_of_the_mean_size": 19.8, "mean_absolute_difference_in_changes_between_members_as_percent_of_their_mean_size": 10.1}, "r²SCAN against HSE06": {"on_each_member's_sign": {"agree": 6, "disagree": 0}, "on_each_pair's_order": {"agree": 14, "disagree": 0, "too_close_to_tell": 1}, "mean_difference": -0.287, "mean_absolute_difference_as_percent_of_the_mean_size": 14.5, "mean_absolute_difference_in_changes_between_members_as_percent_of_their_mean_size": 6.2}}}, {"quantity": "the level +1/0, in eV over the valence edge of Si₀.₅Ge₀.₅", "methods_and_checks": ["Plane-wave PAW DFT, with waves that fade out about a cutoff of 510 eV and end at 561, the one k-point (¼, ¼, ¼) and 0.01 eV of Gaussian smearing. The meta-GGA r²SCAN and the screened hybrid HSE06 each relaxed all the atoms, at a fixed lattice. Each cell is a periodic stack of 200 to 350 atoms or so, and a charge's images are corrected for in a model of layered dielectrics. Each charge has the lowest form that a search found near that site with the charge kept at the defect. Where a level lies outside the stack's gap, one of its charges is only metastable, and may lie several eV over a form that gives its carrier to the bands. A layer's band edges are calculated apart, in the same functional on a k-mesh, and lined up by the potential at its inner atoms. They are the bulk material's, and lack a thin layer's confinement, though a monolayer's are those of the lone sheet. A crystal's have r²SCAN's shift from spin–orbit coupling, which nothing else has, and a glass's lie in the tails of its bands. Against 10 measured levels of dangling bonds at Si and SiC under SiO₂, HSE06 was 0.58 eV off on average (28% of the gap). That failed our check, as it did no better between like cases than predicting no change. On Si its +1/0 levels were on average 0.31 eV too low (28%), and its 0/−1 levels 0.13 eV too high (12%). On SiC those of a C adatom over a second-layer C, which may not be the measured centre, were 2.01 eV too high (62%). Against 46 measured levels of main-group defects in bulk crystals, placed in the middle of such stacks' channels, HSE06 gave a value for 43, and was 0.13 eV off on average (7% of the gap). That missed our marks, but beat predicting no change between like cases. Against 24 measured levels of transition metals placed likewise, HSE06 was 0.18 eV off on average (13% of the gap). That passed our check. Against 9 measured levels in insulators, which are less surely assigned, HSE06 gave a value for 7, and was 0.54 eV off on average (8% of the insulator's calculated gap), mostly too low. That missed our marks, but beat predicting no change between like cases. Against 36 measured valence offsets at insulators, HSE06 was 0.73 eV off on average (36% of their size), mostly too low. That missed our marks, but beat predicting no change between like cases. HSE06's isotropic hyperfine couplings were a median of 22% from 9 measured ones. That missed our marks, but beat predicting no change between like cases. On SiO₂ on strained Si₀.₅Ge₀.₅(001): The disorder of so small a cell leaves a built-in field of about 0.5 V/nm in the film, in HSE06, which shifts its levels with depth."], "members": [{"member": "a dangling bond on Si, backed by one Ge, one O and one Si, 0.7 Å into the Si₀.₅Ge₀.₅ from interface 2, strained Si₀.₅Ge₀.₅(001) under SiO₂ (at H111)", "HSE06": 0.11, "HISS": 0.21, "TASK": -0.09, "r²SCAN": -0.12}, {"member": "a dangling bond on Si, backed by three O, 3.2 Å into the amorphous SiO₂ from interface 2, strained Si₀.₅Ge₀.₅(001) under SiO₂ (at H113)", "HSE06": -0.44, "HISS": -0.28, "TASK": -0.66, "r²SCAN": -0.76}, {"member": "a dangling bond on Si, backed by two Si and one Ge (a centre of the Pb family), 0.9 Å into the Si₀.₅Ge₀.₅ from interface 1, strained Si₀.₅Ge₀.₅(001) under SiO₂ (at H106)", "HSE06": -0.37, "HISS": -0.34, "TASK": -0.56}, {"member": "a dangling bond on Si, backed by two Si and one Ge (a model of the Pb1 centre), 1.0 Å into the Si₀.₅Ge₀.₅ from interface 1, strained Si₀.₅Ge₀.₅(001) under SiO₂ (at H109)", "HSE06": -0.35, "HISS": -0.29, "TASK": -0.63}, {"member": "a dangling bond on Si, backed by two Si and one Ge, 0.8 Å into the Si₀.₅Ge₀.₅ from interface 2, strained Si₀.₅Ge₀.₅(001) under SiO₂ (at H110)", "HSE06": -0.44, "HISS": -0.41, "TASK": -0.66}], "agreement": {"margin": 0.05, "HISS against HSE06": {"on_each_member's_sign": {"agree": 5, "disagree": 0}, "on_each_pair's_order": {"agree": 6, "disagree": 1, "too_close_to_tell": 3}, "mean_difference": 0.076, "mean_absolute_difference_as_percent_of_the_mean_size": 22.2, "mean_absolute_difference_in_changes_between_members_as_percent_of_their_mean_size": 27.7}, "TASK against HSE06": {"on_each_member's_sign": {"agree": 4, "disagree": 1}, "on_each_pair's_order": {"agree": 6, "disagree": 0, "too_close_to_tell": 4}, "mean_difference": -0.222, "mean_absolute_difference_as_percent_of_the_mean_size": 64.9, "mean_absolute_difference_in_changes_between_members_as_percent_of_their_mean_size": 16.8}, "r²SCAN against HSE06": {"on_each_member's_sign": {"agree": 1, "disagree": 1}, "on_each_pair's_order": {"agree": 1, "disagree": 0}, "mean_difference": -0.275, "mean_absolute_difference_as_percent_of_the_mean_size": 100.0, "mean_absolute_difference_in_changes_between_members_as_percent_of_their_mean_size": 16.4}}}, {"quantity": "the level 0/−1, in eV over the valence edge of Si₀.₅Ge₀.₅", "methods_and_checks": ["Plane-wave PAW DFT, with waves that fade out about a cutoff of 510 eV and end at 561, the one k-point (¼, ¼, ¼) and 0.01 eV of Gaussian smearing. The meta-GGA r²SCAN and the screened hybrid HSE06 each relaxed all the atoms, at a fixed lattice. Each cell is a periodic stack of 200 to 350 atoms or so, and a charge's images are corrected for in a model of layered dielectrics. Each charge has the lowest form that a search found near that site with the charge kept at the defect. Where a level lies outside the stack's gap, one of its charges is only metastable, and may lie several eV over a form that gives its carrier to the bands. A layer's band edges are calculated apart, in the same functional on a k-mesh, and lined up by the potential at its inner atoms. They are the bulk material's, and lack a thin layer's confinement, though a monolayer's are those of the lone sheet. A crystal's have r²SCAN's shift from spin–orbit coupling, which nothing else has, and a glass's lie in the tails of its bands. Against 10 measured levels of dangling bonds at Si and SiC under SiO₂, HSE06 was 0.58 eV off on average (28% of the gap). That failed our check, as it did no better between like cases than predicting no change. On Si its +1/0 levels were on average 0.31 eV too low (28%), and its 0/−1 levels 0.13 eV too high (12%). On SiC those of a C adatom over a second-layer C, which may not be the measured centre, were 2.01 eV too high (62%). Against 46 measured levels of main-group defects in bulk crystals, placed in the middle of such stacks' channels, HSE06 gave a value for 43, and was 0.13 eV off on average (7% of the gap). That missed our marks, but beat predicting no change between like cases. Against 24 measured levels of transition metals placed likewise, HSE06 was 0.18 eV off on average (13% of the gap). That passed our check. Against 9 measured levels in insulators, which are less surely assigned, HSE06 gave a value for 7, and was 0.54 eV off on average (8% of the insulator's calculated gap), mostly too low. That missed our marks, but beat predicting no change between like cases. Against 36 measured valence offsets at insulators, HSE06 was 0.73 eV off on average (36% of their size), mostly too low. That missed our marks, but beat predicting no change between like cases. HSE06's isotropic hyperfine couplings were a median of 22% from 9 measured ones. That missed our marks, but beat predicting no change between like cases. On SiO₂ on strained Si₀.₅Ge₀.₅(001): The disorder of so small a cell leaves a built-in field of about 0.5 V/nm in the film, in HSE06, which shifts its levels with depth."], "members": [{"member": "a dangling bond on Si, backed by one Ge, one O and one Si, 0.7 Å into the Si₀.₅Ge₀.₅ from interface 2, strained Si₀.₅Ge₀.₅(001) under SiO₂ (at H111)", "HSE06": 0.86, "HISS": 1.21, "TASK": 0.89, "r²SCAN": 0.64}, {"member": "a dangling bond on Si, backed by three O, 3.2 Å into the amorphous SiO₂ from interface 2, strained Si₀.₅Ge₀.₅(001) under SiO₂ (at H113)", "HSE06": 0.96, "HISS": 1.35, "TASK": 1.12, "r²SCAN": 0.74}, {"member": "a dangling bond on Si, backed by two Si and one Ge (a centre of the Pb family), 0.9 Å into the Si₀.₅Ge₀.₅ from interface 1, strained Si₀.₅Ge₀.₅(001) under SiO₂ (at H106)", "HSE06": 0.3, "HISS": 0.62, "TASK": 0.09, "r²SCAN": 0.1}, {"member": "a dangling bond on Si, backed by two Si and one Ge (a model of the Pb1 centre), 1.0 Å into the Si₀.₅Ge₀.₅ from interface 1, strained Si₀.₅Ge₀.₅(001) under SiO₂ (at H109)", "HSE06": 0.51, "HISS": 0.82, "TASK": 0.38, "r²SCAN": 0.31}, {"member": "a dangling bond on Si, backed by two Si and one Ge, 0.8 Å into the Si₀.₅Ge₀.₅ from interface 2, strained Si₀.₅Ge₀.₅(001) under SiO₂ (at H110)", "HSE06": 0.41, "HISS": 0.72, "TASK": 0.32, "r²SCAN": 0.2}], "agreement": {"margin": 0.05, "HISS against HSE06": {"on_each_member's_sign": {"agree": 5, "disagree": 0}, "on_each_pair's_order": {"agree": 10, "disagree": 0}, "mean_difference": 0.336, "mean_absolute_difference_as_percent_of_the_mean_size": 55.3, "mean_absolute_difference_in_changes_between_members_as_percent_of_their_mean_size": 11.3}, "TASK against HSE06": {"on_each_member's_sign": {"agree": 5, "disagree": 0}, "on_each_pair's_order": {"agree": 10, "disagree": 0}, "mean_difference": -0.048, "mean_absolute_difference_as_percent_of_the_mean_size": 20.4, "mean_absolute_difference_in_changes_between_members_as_percent_of_their_mean_size": 50.8}, "r²SCAN against HSE06": {"on_each_member's_sign": {"agree": 5, "disagree": 0}, "on_each_pair's_order": {"agree": 10, "disagree": 0}, "mean_difference": -0.21, "mean_absolute_difference_as_percent_of_the_mean_size": 34.5, "mean_absolute_difference_in_changes_between_members_as_percent_of_their_mean_size": 3.4}}}, {"quantity": "the formation energy of charge +1, in eV, from the site with its H, with atoms exchanged with their elements and the Fermi level at the valence edge of Si₀.₅Ge₀.₅", "methods_and_checks": ["Plane-wave PAW DFT, with waves that fade out about a cutoff of 510 eV and end at 561, the one k-point (¼, ¼, ¼) and 0.01 eV of Gaussian smearing. The meta-GGA r²SCAN and the screened hybrid HSE06 each relaxed all the atoms, at a fixed lattice. Each cell is a periodic stack of 200 to 350 atoms or so, and a charge's images are corrected for in a model of layered dielectrics. Each charge has the lowest form that a search found near that site with the charge kept at the defect. Where a level lies outside the stack's gap, one of its charges is only metastable, and may lie several eV over a form that gives its carrier to the bands. A layer's band edges are calculated apart, in the same functional on a k-mesh, and lined up by the potential at its inner atoms. They are the bulk material's, and lack a thin layer's confinement, though a monolayer's are those of the lone sheet. A crystal's have r²SCAN's shift from spin–orbit coupling, which nothing else has, and a glass's lie in the tails of its bands. Against 10 measured levels of dangling bonds at Si and SiC under SiO₂, HSE06 was 0.58 eV off on average (28% of the gap). That failed our check, as it did no better between like cases than predicting no change. On Si its +1/0 levels were on average 0.31 eV too low (28%), and its 0/−1 levels 0.13 eV too high (12%). On SiC those of a C adatom over a second-layer C, which may not be the measured centre, were 2.01 eV too high (62%). Against 46 measured levels of main-group defects in bulk crystals, placed in the middle of such stacks' channels, HSE06 gave a value for 43, and was 0.13 eV off on average (7% of the gap). That missed our marks, but beat predicting no change between like cases. Against 24 measured levels of transition metals placed likewise, HSE06 was 0.18 eV off on average (13% of the gap). That passed our check. Against 9 measured levels in insulators, which are less surely assigned, HSE06 gave a value for 7, and was 0.54 eV off on average (8% of the insulator's calculated gap), mostly too low. That missed our marks, but beat predicting no change between like cases. Against 36 measured valence offsets at insulators, HSE06 was 0.73 eV off on average (36% of their size), mostly too low. That missed our marks, but beat predicting no change between like cases. HSE06's isotropic hyperfine couplings were a median of 22% from 9 measured ones. That missed our marks, but beat predicting no change between like cases. On SiO₂ on strained Si₀.₅Ge₀.₅(001): The disorder of so small a cell leaves a built-in field of about 0.5 V/nm in the film, in HSE06, which shifts its levels with depth."], "members": [{"member": "a dangling bond on Si, backed by one Ge, one O and one Si, 0.7 Å into the Si₀.₅Ge₀.₅ from interface 2, strained Si₀.₅Ge₀.₅(001) under SiO₂ (at H111)", "HSE06": 0.94, "HISS": 0.92, "r²SCAN": 1.14}, {"member": "a dangling bond on Si, backed by three O, 3.2 Å into the amorphous SiO₂ from interface 2, strained Si₀.₅Ge₀.₅(001) under SiO₂ (at H113)", "HSE06": 2.41, "HISS": 2.33, "r²SCAN": 2.64}, {"member": "a dangling bond on Si, backed by two Si and one Ge (a centre of the Pb family), 0.9 Å into the Si₀.₅Ge₀.₅ from interface 1, strained Si₀.₅Ge₀.₅(001) under SiO₂ (at H106)", "HSE06": 1.53, "HISS": 1.57}, {"member": "a dangling bond on Si, backed by two Si and one Ge (a model of the Pb1 centre), 1.0 Å into the Si₀.₅Ge₀.₅ from interface 1, strained Si₀.₅Ge₀.₅(001) under SiO₂ (at H109)", "HSE06": 1.41, "HISS": 1.42}, {"member": "a dangling bond on Si, backed by two Si and one Ge, 0.8 Å into the Si₀.₅Ge₀.₅ from interface 2, strained Si₀.₅Ge₀.₅(001) under SiO₂ (at H110)", "HSE06": 1.54, "HISS": 1.6}], "agreement": {"margin": 0.05, "all methods": {"on_each_member's_sign": {"agree": 5, "disagree": 0}, "on_each_pair's_order": {"agree": 9, "disagree": 0, "too_close_to_tell": 1}}, "HISS against HSE06": {"on_each_member's_sign": {"agree": 5, "disagree": 0}, "on_each_pair's_order": {"agree": 9, "disagree": 0, "too_close_to_tell": 1}, "mean_difference": 0.002, "mean_absolute_difference_as_percent_of_the_mean_size": 2.7, "mean_absolute_difference_in_changes_between_members_as_percent_of_their_mean_size": 11.1}, "r²SCAN against HSE06": {"on_each_member's_sign": {"agree": 2, "disagree": 0}, "on_each_pair's_order": {"agree": 1, "disagree": 0}, "mean_difference": 0.215, "mean_absolute_difference_as_percent_of_the_mean_size": 12.8, "mean_absolute_difference_in_changes_between_members_as_percent_of_their_mean_size": 2.0}}}, {"quantity": "the formation energy of charge 0, in eV, from the site with its H, with atoms exchanged with their elements", "methods_and_checks": ["Plane-wave PAW DFT, with waves that fade out about a cutoff of 510 eV and end at 561, the one k-point (¼, ¼, ¼) and 0.01 eV of Gaussian smearing. The meta-GGA r²SCAN and the screened hybrid HSE06 each relaxed all the atoms, at a fixed lattice. Each cell is a periodic stack of 200 to 350 atoms or so, and a charge's images are corrected for in a model of layered dielectrics. Each charge has the lowest form that a search found near that site with the charge kept at the defect. Where a level lies outside the stack's gap, one of its charges is only metastable, and may lie several eV over a form that gives its carrier to the bands. A layer's band edges are calculated apart, in the same functional on a k-mesh, and lined up by the potential at its inner atoms. They are the bulk material's, and lack a thin layer's confinement, though a monolayer's are those of the lone sheet. A crystal's have r²SCAN's shift from spin–orbit coupling, which nothing else has, and a glass's lie in the tails of its bands. Against 10 measured levels of dangling bonds at Si and SiC under SiO₂, HSE06 was 0.58 eV off on average (28% of the gap). That failed our check, as it did no better between like cases than predicting no change. On Si its +1/0 levels were on average 0.31 eV too low (28%), and its 0/−1 levels 0.13 eV too high (12%). On SiC those of a C adatom over a second-layer C, which may not be the measured centre, were 2.01 eV too high (62%). Against 46 measured levels of main-group defects in bulk crystals, placed in the middle of such stacks' channels, HSE06 gave a value for 43, and was 0.13 eV off on average (7% of the gap). That missed our marks, but beat predicting no change between like cases. Against 24 measured levels of transition metals placed likewise, HSE06 was 0.18 eV off on average (13% of the gap). That passed our check. Against 9 measured levels in insulators, which are less surely assigned, HSE06 gave a value for 7, and was 0.54 eV off on average (8% of the insulator's calculated gap), mostly too low. That missed our marks, but beat predicting no change between like cases. Against 36 measured valence offsets at insulators, HSE06 was 0.73 eV off on average (36% of their size), mostly too low. That missed our marks, but beat predicting no change between like cases. HSE06's isotropic hyperfine couplings were a median of 22% from 9 measured ones. That missed our marks, but beat predicting no change between like cases. On SiO₂ on strained Si₀.₅Ge₀.₅(001): The disorder of so small a cell leaves a built-in field of about 0.5 V/nm in the film, in HSE06, which shifts its levels with depth."], "members": [{"member": "a dangling bond on Si, backed by one Ge, one O and one Si, 0.7 Å into the Si₀.₅Ge₀.₅ from interface 2, strained Si₀.₅Ge₀.₅(001) under SiO₂ (at H111)", "HSE06": 1.05, "HISS": 1.12, "r²SCAN": 1.01}, {"member": "a dangling bond on Si, backed by three O, 3.2 Å into the amorphous SiO₂ from interface 2, strained Si₀.₅Ge₀.₅(001) under SiO₂ (at H113)", "HSE06": 1.97, "HISS": 2.05, "r²SCAN": 1.88}, {"member": "a dangling bond on Si, backed by two Si and one Ge (a centre of the Pb family), 0.9 Å into the Si₀.₅Ge₀.₅ from interface 1, strained Si₀.₅Ge₀.₅(001) under SiO₂ (at H106)", "HSE06": 1.16, "HISS": 1.23, "r²SCAN": 1.09}, {"member": "a dangling bond on Si, backed by two Si and one Ge (a model of the Pb1 centre), 1.0 Å into the Si₀.₅Ge₀.₅ from interface 1, strained Si₀.₅Ge₀.₅(001) under SiO₂ (at H109)", "HSE06": 1.06, "HISS": 1.13, "r²SCAN": 0.99}, {"member": "a dangling bond on Si, backed by two Si and one Ge, 0.8 Å into the Si₀.₅Ge₀.₅ from interface 2, strained Si₀.₅Ge₀.₅(001) under SiO₂ (at H110)", "HSE06": 1.11, "HISS": 1.18, "r²SCAN": 1.06}], "agreement": {"margin": 0.05, "all methods": {"on_each_member's_sign": {"agree": 5, "disagree": 0}, "on_each_pair's_order": {"agree": 6, "disagree": 0, "too_close_to_tell": 4}}, "HISS against HSE06": {"on_each_member's_sign": {"agree": 5, "disagree": 0}, "on_each_pair's_order": {"agree": 7, "disagree": 0, "too_close_to_tell": 3}, "mean_difference": 0.072, "mean_absolute_difference_as_percent_of_the_mean_size": 5.7, "mean_absolute_difference_in_changes_between_members_as_percent_of_their_mean_size": 1.0}, "r²SCAN against HSE06": {"on_each_member's_sign": {"agree": 5, "disagree": 0}, "on_each_pair's_order": {"agree": 6, "disagree": 0, "too_close_to_tell": 4}, "mean_difference": -0.064, "mean_absolute_difference_as_percent_of_the_mean_size": 5.0, "mean_absolute_difference_in_changes_between_members_as_percent_of_their_mean_size": 6.2}}}]}